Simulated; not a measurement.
{"formula": "HfTi2Ni3PdAs4", "space_group": "Pm", "property": "lattice thermal conductivity", "of": {"temperature_K": 600}, "method": {"name": "the phonons' Boltzmann equation with three-phonon, four-phonon and isotope scattering but none by electrons, and wave-like tunnelling between branches, on forces from r²SCAN", "program": "The DFT code, phono3py 4.13 and FourPhonon 1.3, with our own scripts for the force constants", "known_error": "In our test on six metals, against the lattice's part in published calculations that have the electrons' scattering, three came within 15% and three were about 2 to 4 times too high, and four carbides and nitrides that we checked for their high values were 4 to 9 times too high."}, "notes": ["Hf and Ti are ordered here on sites with like surroundings, over which a real sample may mix them at random. The conductivity is the ordered model's. Scattering by disorder is left out, so the disordered alloy's may be several times lower, above all where it mixes unlike masses.", "The conductivity is a mean over directions, for the perfect lattice as it is at 0 K, whether or not that survives to this temperature.", "The force constants were fitted to the forces in 142 randomly displaced supercells, without the long-range forces of Born charges, which need a gap.", "In r²SCAN the crystal has no gap, or one of under 0.1 eV. Heat that electrons carry, which is most of a good metal's, is left out, and so is their scattering of phonons. In our test, InAs, InSb and black phosphorus, whose calculated gaps are under 0.1 eV, came within 13% of their measured conductivities. Cu, TiC and θ-TaN came within 15% of the lattice's part in published calculations that have that scattering, but W was 4 times as high. Al was about 2 to 3.5 times as high as published even without it. TiN, HfN, TaC and NbC, which were checked for their high values, were 4 to 9 times as high as published lattice parts.", "The strongest bonds set the cubic forces' share, which says little of a loosely held atom.", "The carriers' medians are weighted by the heat that each mode carries, and that of the free path needn't be the product of the other two. These medians follow whichever modes still carry the heat, so more scattering can raise them.", "Branches are counted from the lowest at each wavevector.", "The phonons' mesh has 819 wavevectors, and a listed mode's share of the heat is that of all its equivalent wavevectors together. The modes nearest Γ also stand for the longer waves that the mesh misses, so their shares, and those of the lowest frequencies, depend on the mesh.", "Tunnelling between branches is in the conductivity, and is left out of the shares of the heat and of the medians.", "An element's sites are numbered in the order in which the structure lists them.", "The heat capacity and the diffusivity too are the vibrations' alone.", "The supercells' electrons are smeared by 0.2 eV, which weakens any anomaly that comes from the Fermi surface.", "Wavevectors q are in the reciprocal axes of the conventional cell.", "The values leave out spin–orbit coupling."], "structure": {"cell": {"a": 6.318, "b": 3.748, "c": 7.221, "beta": 90.35}, "sites": [["Hf", "1a", 0, 0, 0], ["Ti", "1b", 0.0697, 0.5, 0.3839], ["Ti", "1b", 0.5541, 0.5, 0.5006], ["Ni", "1a", 0.3763, 0, 0.2559], ["Ni", "1a", 0.9141, 0, 0.6321], ["Ni", "1b", 0.1593, 0.5, 0.7481], ["Pd", "1b", 0.6764, 0.5, 0.1197], ["As", "1a", 0.2887, 0, 0.582], ["As", "1a", 0.7786, 0, 0.3329], ["As", "1b", 0.2882, 0.5, 0.0682], ["As", "1b", 0.7701, 0.5, 0.7886]], "relaxed_in": "r²SCAN", "starting_structure": "a calculated one from the Open Quantum Materials Database"}, "values": {"conductivity_W_per_m_K": 2.2, "conductivity_by_axis_W_per_m_K": {"a": 1.7, "b": 2.6, "c": 2.3}, "isotopically_pure_conductivity_W_per_m_K": 2.2, "conductivity_in_100_nm_grains_W_per_m_K": 1.7, "conductivity_by_axis_within_one_100_nm_grain_W_per_m_K": {"a": 1.3, "b": 2.0, "c": 1.7}, "frequency_below_which_heat_is_carried_in_100_nm_grains_cm-1": {"50%": 56, "90%": 103}, "percent_of_heat_by_the_lowest_three_branches_in_100_nm_grains": 84, "lattice_thermal_diffusivity_mm2_per_s": 0.85, "isochoric_heat_capacity_MJ_per_m3_K": 2.62, "heat_carriers": {"median_free_path_nm": 27, "median_speed_km_per_s": 2.6, "median_lifetime_ps": 8.3, "percent_of_heat_capacity_that_carries_half_the_heat": 0.45}, "frequency_below_which_heat_is_carried_cm-1": {"50%": 46, "90%": 93}, "percent_of_heat_by_frequency_cm-1": {"0 to 20": 8, "20 to 40": 30, "40 to 60": 29, "60 to 80": 18, "80 to 100": 7, "100 to 120": 3, "120 to 140": 1, "over 140": 4}, "percent_of_heat_by_branch": {"1": 27, "2": 28, "3": 32, "4": 3, "5": 2, "6": 1, "7 to 33": 6}, "modes_that_carry_the_most_heat": [{"branch": 3, "at": "q = (0, 1/13, 0)", "equivalent_wavevectors": 2, "frequency_cm-1": 35, "speed_km_per_s": 5.0, "lifetime_ps": 30, "percent_of_heat": 4.3}, {"branch": 3, "at": "q = (0, 0, 1/7)", "equivalent_wavevectors": 2, "frequency_cm-1": 36, "speed_km_per_s": 5.4, "lifetime_ps": 22, "percent_of_heat": 3.5}, {"branch": 3, "at": "q = (1/9, 0, 0)", "equivalent_wavevectors": 2, "frequency_cm-1": 29, "speed_km_per_s": 4.9, "lifetime_ps": 26, "percent_of_heat": 2.9}, {"branch": 3, "at": "q = (0, 1/13, 1/7)", "equivalent_wavevectors": 4, "frequency_cm-1": 51, "speed_km_per_s": 5.1, "lifetime_ps": 11, "percent_of_heat": 2.8}, {"branch": 2, "at": "q = (0, 0, 1/7)", "equivalent_wavevectors": 2, "frequency_cm-1": 19, "speed_km_per_s": 2.9, "lifetime_ps": 49, "percent_of_heat": 2.3}, {"branch": 3, "at": "q = (1/9, 1/13, 0)", "equivalent_wavevectors": 4, "frequency_cm-1": 46, "speed_km_per_s": 4.8, "lifetime_ps": 9.2, "percent_of_heat": 2.0}, {"branch": 1, "at": "q = (1/9, 0, 0)", "equivalent_wavevectors": 2, "frequency_cm-1": 15, "speed_km_per_s": 2.5, "lifetime_ps": 60, "percent_of_heat": 1.8}, {"branch": 2, "at": "q = (1/9, 1/13, 0)", "equivalent_wavevectors": 4, "frequency_cm-1": 25, "speed_km_per_s": 2.7, "lifetime_ps": 26, "percent_of_heat": 1.8}], "heat_capacity_weighted_anharmonic_linewidth_percent_of_frequency": 2.8, "cubic_forces_at_classical_thermal_displacements_percent_of_harmonic": 25, "four_phonon_percent_of_heat_carrying_phonons_scattering": 6, "tunnelling_percent_of_conductivity": 9}, "ground_state": {"method": "r²SCAN", "program": "dft", "energy_above_hull_meV_per_atom": 12, "magnetic_order": "none"}, "notes_on_the_results": {"notes": ["The conductivity would be 7% higher without four-phonon scattering, and unchanged in the relaxation-time approximation.", "Our own correction for the longest sound waves, which phono3py's mesh samples poorly, gives 15% of the conductivity.", "The grains' walls are taken to scatter every phonon. The conductivity in grains includes 0.21 W/(m K) of tunnelling, which was calculated again with the walls' scattering added to the modes' widths. The values by axis within one grain include tunnelling.", "Tunnelling isn't calculated again for the mean values without four-phonon scattering and with one isotope of each element, but is held at 0.21 W/(m K).", "By the fitted force constants, the lowest optical mode at Γ is 92 cm⁻¹, with 54% of its kinetic energy on As (23% on As1 and 22% on As3), 16% on Ni and 13% on Pd; and the lowest mode of the waves that double the cell, at q = (1/2, 0, 0), is 52 cm⁻¹, moving the atoms mostly along c, with 33% of its kinetic energy on As, 28% on Hf, 17% on Ni and 13% on Pd. A mode can be low because its atoms are heavy, so these shares needn't show which atom is held most loosely.", "A separate calculation of its harmonic spectrum, by frozen waves, found no imaginary mode at its own wavevectors."]}, "run_times": {"this_property": ["Drawing of randomly displaced supercells: 2 s on 4 vCPUs (AMD EPYC).", "r²SCAN single point, 146 runs: from 15 s (33 atoms, 36 k-points) to 3.2 min (55 atoms, 4×4×4 k-mesh) on 16 vCPUs, summing to 2.0 h.", "phono3py and FourPhonon, phonon Boltzmann transport with three-phonon scattering and randomly sampled four-phonon processes, after a fit of force constants to given forces (11 atoms, 819 three-phonon q-points): 8.0 min on 16 vCPUs (AMD EPYC).", "Together these used 34 vCPU-hours."]}}